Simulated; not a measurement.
{"formula": "CoSn2V3(PO4)6", "space_group": "P1", "property": "Mössbauer parameters", "of": {"nucleus": "119Sn"}, "method": {"name": "r²SCAN", "program": "dft", "known_error": "In our tests its isomer shifts missed 27 measured ones by 0.12 mm/s on average, and its splittings were typically a quarter off, and too large for tin(II)."}, "notes": ["The parameters are for atoms at rest. Velocities are for the γ ray of 23.87 keV. They are calculated without the U, on the structure and in the magnetic order that r²SCAN+U gave. The splitting has the sign of eQVzz, for the excited level's tabulated quadrupole moment Q of −132 mb (Stone, IAEA, INDC(NDS)-0833, 2021). A site's number counts its element's sites in the structure's order.", "The hyperfine field rests on the calculated magnetic order, leaves out its orbital and dipolar parts, and isn't given as a value. At Sb in Pd₂MnSb it was 15% too large (Phys. Rev. C 13, OSTI 7362589).", "The isomer shift is against CaSnO₃ or SnO₂, from the density at the nucleus by a straight line that is fitted to the measured shifts of 27 sites. How well it ranks similar crystals hasn't been tested.", "Spin–orbit coupling is left out, which can move the gradients at and beside Sn. In our tests it moved some heavy elements' by next to nothing, and Bi's in Bi₂Se₃ by over half.", "The gradients are those of the magnetic state, whose order, uneven filling of the orbitals or slight distortion can give a site a gradient or an asymmetry that the structure's symmetry forbids.", "The remaining notes are on the crystal's structure and ground state.", "In our tests on oxides, the gap in r²SCAN with a U missed measured ones by 0.5 eV on average, and was about as often too wide as too narrow.", "r²SCAN+U can choose the wrong magnetic order, or give one to a crystal that really has none.", "With a U, an order of the d orbitals can distort a crystal far more than it really does."], "caution": "The crystal's structure or ground state is in some doubt; see the notes after the results.", "values": {"sites": {"Sn1": {"isomer_shift_mm_per_s": 3.6, "quadrupole_splitting_mm_per_s": 1.89, "Vzz_1e21_V_per_m2": -22.8, "asymmetry": 0.06, "Vzz_axis": "at 44° to its shortest bond (to O)", "contact_hyperfine_field_T": null}, "Sn2": {"isomer_shift_mm_per_s": 4.0, "quadrupole_splitting_mm_per_s": 1.78, "Vzz_1e21_V_per_m2": -21.4, "asymmetry": 0.11, "Vzz_axis": "at 36° to its shortest bond (to O)", "contact_hyperfine_field_T": null}}, "mean_isomer_shift_mm_per_s": 3.8}, "structure": {"cell": {"a": 8.246, "b": 8.283, "c": 9.04, "alpha": 117, "beta": 90.33, "gamma": 119.73}, "sites": [["Co", "1a", 0, 0, 0], ["Sn", "1a", 0.1412, 0.2705, 0.3983], ["Sn", "1a", 0.6866, 0.3466, 0.017], ["V", "1a", 0.3063, 0.6125, 0.9123], ["V", "1a", 0.5209, 0.0242, 0.5324], ["V", "1a", 0.8117, 0.6165, 0.4338], ["P", "1a", 0.1277, 0.8078, 0.2226], ["P", "1a", 0.2069, 0.8262, 0.726], ["P", "1a", 0.4183, 0.5381, 0.2197], ["P", "1a", 0.6219, 0.5221, 0.7227], ["P", "1a", 0.6921, 0.1009, 0.2219], ["P", "1a", 0.9153, 0.1065, 0.7224], ["O", "1a", 0.0308, 0.6697, 0.5561], ["O", "1a", 0.1178, 0.3034, 0.7623], ["O", "1a", 0.1355, 0.6399, 0.0611], ["O", "1a", 0.143, 0.99, 0.2029], ["O", "1a", 0.1982, 0.0056, 0.8692], ["O", "1a", 0.201, 0.6701, 0.7813], ["O", "1a", 0.2162, 0.3502, 0.1983], ["O", "1a", 0.2809, 0.9123, 0.3889], ["O", "1a", 0.3944, 0.9156, 0.6771], ["O", "1a", 0.4154, 0.5597, 0.0601], ["O", "1a", 0.4784, 0.5875, 0.7698], ["O", "1a", 0.484, 0.7452, 0.3899], ["O", "1a", 0.5125, 0.9284, 0.0641], ["O", "1a", 0.5303, 0.287, 0.6761], ["O", "1a", 0.5704, 0.4825, 0.2332], ["O", "1a", 0.6482, 0.5219, 0.5463], ["O", "1a", 0.6549, 0.1302, 0.3926], ["O", "1a", 0.7606, 0.141, 0.6686], ["O", "1a", 0.7671, 0.3252, 0.2395], ["O", "1a", 0.8167, 0.6718, 0.8597], ["O", "1a", 0.8586, 0.0628, 0.2005], ["O", "1a", 0.8773, 0.0756, 0.8732], ["O", "1a", 0.8893, 0.9073, 0.5578], ["O", "1a", 0.9253, 0.6794, 0.2472]], "relaxed_in": "r²SCAN+U (U = 2.3 eV on Co and 1 eV on V)", "starting_structure": "a calculated one from the Alexandria database"}, "ground_state": {"method": "r²SCAN+U", "program": "dft", "energy_above_hull_meV_per_atom": 76, "magnetic_order": "ferromagnetic", "kind_of_order_is_decided_in_this_method": false}, "notes_on_the_results": {"notes": ["At Sn1 the calculation gives a contact hyperfine field of −2.8 T, counted as positive along the crystal's net spin moment.", "At Sn2 the calculation gives a contact hyperfine field of −3.9 T, counted as positive along the crystal's net spin moment.", "By Löwdin's projections, Sn1's valence shell holds 1.82 s and 1.13 p electrons, of which the p orbital along the axis of Vzz holds 0.55 electrons, and the two across it 0.29 each on average; Sn2's valence shell holds 1.87 s and 1.04 p electrons, of which the p orbital along the axis of Vzz holds 0.49 electrons, and the two across it 0.28 each on average. These counts move charge from anions to cations, so they compare only between sites with like neighbours, and to about 0.03 electron. In our tests such counts followed large changes of a gradient, but not always those of about 10%. In a few test crystals an s electron was worth about +3.6 mm/s of shift, and a p electron −0.4.", "The remaining notes are on the crystal's structure and ground state.", "The crystal's relaxation began in space group R3 with 36 atoms in the primitive cell, and didn't keep that symmetry.", "The magnetic order is undecided, since the lowest states are too close to rank with confidence.", "The electrons with a U may settle in several states, and this is the lowest that a search found in this cell."]}, "run_times": {"this_property": ["r²SCAN single point, 3 runs (36 atoms, spin-polarised): from 65 s (3×3×3 k-mesh) to 4.3 min (100 k-points) on 16 vCPUs (AMD EPYC), summing to 9.2 min.", "r²SCAN single point with electric field gradients (36 atoms, 100 k-points, spin-polarised): 2.9 min on 16 vCPUs (AMD EPYC).", "Together these used 3.2 vCPU-hours."]}}